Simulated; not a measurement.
{"formula": "VNi14Pt", "space_group": "P4/mmm", "property": "magnetocrystalline anisotropy and orbital moments", "method": {"name": "r²SCAN with spin–orbit coupling, in the projected form, by second variation, summed by tetrahedra, without the spins' canting", "program": "dft", "known_error": "On 20 ferromagnetic metals in our tests, given their measured structures and orders, it had the measured easy direction for 16 and the anisotropy constant within a factor of two for 10, but another order can reverse its sign. r²SCAN has no unique form for spins that can tilt. On 60 random magnets with small cells, in the DFT code but with smearing, older PAW data and coarser k-meshes, the spin–orbit part in its multicollinear form, which we trust less, differed from the projected form's by a median of 21%, and had the other sign for 6."}, "notes": ["The anisotropy field is 2K/M, the magnetic hardness is √(K/μ₀M²), and the bound on the energy product is for a coercivity as large as that field.", "With so heavy an element, second variation can be a third off a self-consistent result.", "The anisotropy is for 0 K, and includes the dipolar energy. We haven't tested the orbital moments against measurements.", "The remaining notes are on the crystal's structure and ground state.", "r²SCAN can give a metal moments that are too large, or that the real one lacks, and can choose the wrong order."], "caution": "The crystal's structure or ground state is in some doubt; see the notes after the results.", "values": {"anisotropy_constant_MJ_per_m3": 0.36, "anisotropy_energy_meV_per_magnetic_atom": 0.03, "easy_axis": "c", "direction_is_clear_of_the_k_point_error": true, "anisotropy_field_T": 1.9, "magnetic_hardness_parameter": 1.43, "bound_on_the_energy_product_kJ_per_m3": 44, "spin_magnetisation_T": 0.47, "orbital_moments_μB": {"spins along c": {"V": -0.02, "Ni1": 0.064, "Ni2": 0.077, "Ni3": 0.045, "Ni4": 0.007, "Ni5": 0.042, "Pt": 0.066}, "spins along [110]": {"V": -0.002, "Ni1": 0.054, "Ni2": 0.075, "Ni3": 0.056, "Ni4": 0.02, "Ni5": 0.034, "Pt": 0.093}}}, "structure": {"cell": {"a": 4.992, "c": 7.047}, "sites": [["V", "1a", 0, 0, 0], ["Ni", "1b", 0, 0, 0.5], ["Ni", "1d", 0.5, 0.5, 0.5], ["Ni", "2e", 0, 0.5, 0.5], ["Ni", "2f", 0, 0.5, 0], ["Ni", "8r", 0.2468, 0.2468, 0.2564], ["Pt", "1c", 0.5, 0.5, 0]], "relaxed_in": "r²SCAN", "starting_structure": "a calculated one from the Alexandria database"}, "ground_state": {"method": "r²SCAN", "program": "dft", "energy_above_hull_meV_per_atom": 62, "magnetic_order": "ferrimagnetic", "kind_of_order_is_decided_in_this_method": false}, "notes_on_the_results": {"notes": ["In the calculated order, spins are parallel out to 2.48 Å, and opposed in all of the Ni5–V pairs at 2.51 Å and in none of the Ni5–Ni5 pairs at 2.53 Å. That leaves out the Ni atoms with smaller moments. An element's sites are numbered as they come in the structure. The real crystal's pattern can be another.", "Spin–orbit coupling is added to the collinear state by second variation. In r²SCAN the spin moments within atomic spheres are V −1.23, Ni1 0.82, Ni2 0.79, Ni3 0.82, Ni4 0.36, Ni5 0.64, Pt 0.25 μB. The magnetic atoms are taken to be those of V, Ni1, Ni2, Ni3 and Ni5.", "The easy axis is c. Spins at right angles to it, along [110], cost 0.0301 meV per magnetic atom more, so K = 0.357 MJ/m³, to within about 0.163 from the k-points and how they are summed.", "In meV per magnetic atom, the energy along [110] less that along c is made of +0.0054 from spin–orbit coupling in second variation with smearing, +0.0275 from removing the smearing and −0.0029 from the dipolar fields between the atoms (without a sample's shape). Half the change in each element's spin–orbit energy is V +0.0007, Ni −0.0075, Pt +0.0131. That splits what two elements cause together equally between them, and would add up to the first part if second order were exact. The shares leave out what removing the smearing adds, so they are at best a rough guide to which element causes the anisotropy.", "Orbital moments are means over a site's atoms, projected on orthogonalised (Löwdin) atomic orbitals, in second variation, and positive where parallel to the atom's spin.", "The dipolar part is summed over the spin density of the run without spin–orbit coupling. It leaves out each atom's field on itself, taking an atom to be all the points that lie nearest to it.", "In its projected form, r²SCAN sees the spin density only along the direction that is being tested, so a tilt of the spins away from that direction has no exchange field. Symmetry lets the spins cant when they lie along some of these directions. The projected form leaves out the energy of that canting, which can exceed the whole anisotropy, and reverse its sign.", "The finest k-mesh has 5,832 points. The directions' energies are summed on it by tetrahedra, which have no smearing but converge more slowly with the k-mesh. The density, the spin and orbital moments and the elements' shares have a Gaussian smearing of 0.1 eV. The PAW data and the cutoff, of 627 eV, are the defaults of the DFT code.", "The remaining notes are on the crystal's structure and ground state.", "The magnetic order is undecided, since the lowest states are too close to rank with confidence."]}, "run_times": {"this_property": ["r²SCAN single point (16 atoms, 216 k-points, spin-polarised): 36 s on 8 vCPUs (Intel Xeon).", "NumPy and SciPy, dipolar sum over the spin density: 8 s on 8 vCPUs (Intel Xeon).", "r²SCAN single point with force-theorem magnetic anisotropy, continued from the converged state, 2 runs (16 atoms, 216 k-points, spin-polarised): 5.7 min (1,728-point k-mesh for the non-self-consistent bands) and 12 min (5,832-point k-mesh for the non-self-consistent bands) on 8 vCPUs (Intel Xeon).", "Together these used 2.5 vCPU-hours."]}}